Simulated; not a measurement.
{"material": "amorphous Si₆₄Zr₂₀Ge₁₆ oxide", "family": "silicate glasses and oxynitrides", "design": {"base": "Si", "second": "Zr", "second_percent": 20, "third": "Ge", "third_percent": 16, "fourth": null, "fourth_percent": 0, "nitrogen": 0}, "nominal_atomic_percent": {"Ge": 5.33, "O": 66.67, "Si": 21.33, "Zr": 6.67}, "method": "The learned potential PET-MAD-S 1.6 cooled 6 melts of about 100 atoms (starting temperature 3700 to 4400 K) at 81 to 97 K/ps, with its pressure corrected to DFT's, to 45% of their starting temperature, and then to 300 K in a few ps. r²SCAN+rVV10 then relaxed each glass's atoms and volume at 0 K. Springs kept the hot anions from pairing. So fast a quench leaves more disorder than a real glass has, and the composition may really crystallise or unmix. VASP then calculated the cells in r²SCAN+rVV10 at one k-point, without spin. A cell counts as relaxed if no force is over 0.15 eV/Å. A learned potential proposes how the ions follow a strain or a field, and directions in which it slides are pinned. That can leave one cell's modulus a fifth too high. The moduli are Voigt's averages, an upper bound. Neighbours are counted within 1.32 times the cation's usual distance to its three nearest anions, and their means are over the cations. The mean bond length averages each kind of bond's median. The formation energy is from the elements' crystals and molecules, whose runs had their own cutoff and k-meshes, with no correction. The electrons' responses are plain r²SCAN's. The spectrum is of independent electrons on a finer mesh, with the empty bands raised by HSE06's shift. Tauc's line is fitted where α is 30,000 to 200,000 per cm, and no gap is given where it ends well below the cells' lowest transitions. The index is at 633 nm, from ε∞ in a finite field, with that spectrum's dispersion.", "check_against_measurements": {"summary": "Against measurements on dense films and bulk glasses of oxides and oxynitrides, this method's mean error, and its root-mean-square error in a change, were: density 1% low and 5% (45 cases); Young's modulus 18% low and 21% (29 cases); index 1% high and 3% (34 cases); dielectric constant κ 3% low and 37% (76 cases); Tauc gap 13% low and 23% (31 cases, and 1 with no value). Over amorphous materials of all sorts, they were 1% high and 2% for 50 bond lengths, and 1% high and 13% for 53 coordination numbers. No formation energy or thermal conductivity was compared.", "properties": {"density": {"bar": "met", "least_change_taken_as_resolved": "12%"}, "Young's modulus": {"bar": "missed, with an error in a change of 21% (23% among films), against a bar of 11% and 64% for predicting no change", "least_change_taken_as_resolved": "26%"}, "refractive index": {"bar": "missed, with an error in a change of 4.1% among films, against a bar of 3.5% and 19% for predicting no change", "least_change_taken_as_resolved": "7%"}, "dielectric constant κ": {"bar": "missed, with an error in a change of 37% (45% among films), against a bar of 15% and 90% for predicting no change", "least_change_taken_as_resolved": "45%"}, "Tauc gap": {"bar": "missed, with an error in a change of 23%, against a bar of 9% and 39% for predicting no change", "least_change_taken_as_resolved": "26%"}, "mean bond length": {"bar": "missed, with an error in a change of 2.7% among films, against a bar of 2% and 22% for predicting no change", "least_change_taken_as_resolved": "4%"}, "mean coordination number": {"bar": "missed, with an error in a change of 13% (15% among films), against a bar of 10% and 69% for predicting no change", "least_change_taken_as_resolved": "17%"}}}, "density_g_per_cm3": {"mean": 3.033, "standard_error": 0.064, "cells": 6}, "youngs_modulus_gpa": {"mean": 68.926, "standard_error": 4.396, "cells": 6}, "refractive_index": {"mean": 1.622, "standard_error": 0.012, "cells": 4}, "static_dielectric_constant": {"mean": 6.296, "standard_error": 0.184, "cells": 4}, "tauc_gap_ev": {"mean": 5.991, "standard_error": 0.088, "cells": 4}, "mean_coordination": {"mean": 4.325, "standard_error": 0.034, "cells": 6}, "mean_bond_length_angstrom": {"mean": 1.751, "standard_error": 0.008, "cells": 6}, "formation_energy_ev_per_atom": {"mean": -2.878, "standard_error": 0.014, "cells": 6}, "reuss_lower_bound_on_youngs_modulus_gpa": 53.742, "neighbours": {"Ge": {"O": {"number": 4.125, "median_distance_angstrom": 1.752}}, "O": {"Ge": {"number": 0.33, "median_distance_angstrom": 1.752}, "Si": {"number": 1.282, "median_distance_angstrom": 1.621}, "Zr": {"number": 0.55, "median_distance_angstrom": 2.051}}, "Si": {"O": {"number": 4.008, "median_distance_angstrom": 1.621}}, "Zr": {"O": {"number": 5.5, "median_distance_angstrom": 2.051}}}, "spectrum": {"note": "Near and below the gap it includes the defect states that so fast a quench leaves.", "photon_energy_ev": [5.0, 5.5, 6.0, 6.5, 7.0, 7.5, 8.0, 8.5, 9.0], "epsilon_2": [0.0, 0.0, 0.034, 0.218, 0.724, 1.444, 1.723, 1.698, 1.614]}, "notes_on_the_results": {"remarks": ["HSE06's highest filled and lowest empty levels at Γ, which may be a defect's, lie 5.79, 5.62, 6.00, 5.70 eV apart in the cells. It puts the six levels on each side of the gap 1.25 eV further apart, on average, than r²SCAN does.", "Tauc's line is fitted to the cells' mean r²SCAN spectrum of independent electrons, raised by that much, where α is 30,000 to 200,000 cm⁻¹. α first reaches 10,000 cm⁻¹ at 6.15 eV and 100,000 cm⁻¹ at 6.90 eV.", "The cells' own indices are 1.605, 1.629, 1.601, 1.651, and those cells' mean density is 3.037 g/cm³."]}, "run_times": ["melt and quench on the learned potential PET-MAD-S 1.6 (with VASP's single points, to correct its pressure), 6 runs (99 to 102 atoms): 3,534 to 8,291 s each on 4 vCPUs (AMD EPYC, Intel Xeon).", "r²SCAN+rVV10 relaxation in VASP, 6 runs (99 to 102 atoms): 641 to 1,785 s each on 16 vCPUs (AMD EPYC).", "r²SCAN response to a field in VASP, 4 runs (99 to 102 atoms): 2,251 to 2,855 s each on 16 vCPUs (AMD EPYC, Intel Xeon).", "r²SCAN response to a field in VASP (again, by damped steps, as the Born charges had missed their sum rule), 2 runs (99 atoms): 3,187 to 4,908 s each on 16 vCPUs (AMD EPYC).", "r²SCAN+rVV10 force constants in VASP, 4 runs (99 to 102 atoms): 845 to 1,199 s each on 16 vCPUs (AMD EPYC, Intel Xeon).", "r²SCAN+rVV10 elastic constants in VASP, 6 runs (99 to 102 atoms): 1,444 to 4,788 s each on 16 vCPUs (AMD EPYC, Intel Xeon).", "HSE06 levels in VASP, 4 runs (99 to 102 atoms): 233 to 262 s each on 16 vCPUs (AMD EPYC).", "r²SCAN optical spectrum in VASP, 4 runs (99 to 102 atoms): 644 to 992 s each on 16 vCPUs (AMD EPYC)."]}